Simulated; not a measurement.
{"formula": "La3Cu3Sb4", "space_group": "I-43d", "property": "dielectric response", "method": {"name": "r²SCAN perturbation theory, at 0 K", "program": "dft", "known_error": "In our tests against measurements, in r²SCAN, electronic permittivities over 5, in transition metals' compounds, were typically 16% too high (12 crystals), and static ones from 20 to 40 were 16% off (20, mostly measured at room temperature)."}, "notes": ["In our tests on crystals that have gaps under 1.5 eV and no Pb or Bi, the electronic permittivity was up to 40% off.", "Our six compounds of Cu had electronic permittivities 15 to 38% too high.", "The indices and the reflectance, at normal incidence, hold well below the gap and above the vibrations, and the polarisability is by Clausius and Mossotti's relation.", "Tensors have x along a and y in the plane of a and b, and a Born tensor is that of the atom at its site's listed position, with a row for each direction of the field.", "The listed frequencies are harmonic, at Γ and transverse, with each degenerate set given once. Stability away from Γ wasn't calculated.", "The static permittivity is for a cell that keeps its shape, so it leaves out any part from a piezoelectric strain.", "The values leave out spin–orbit coupling."], "caution": "Some of these results are doubtful; see the notes after them.", "structure": {"cell": {"a": 9.888}, "sites": [["La", "12a", 0.375, 0, 0.25], ["Cu", "12b", 0.875, 0, 0.25], ["Sb", "16c", 0.0779, 0.0779, 0.0779]], "relaxed_in": "r²SCAN", "starting_structure": "a calculated one from the Materials Project"}, "values": {"static_permittivity": 27.5, "electronic_permittivity": 21.7, "ionic_permittivity": 5.75, "refractive_index": 4.66, "principal_refractive_indices": [4.663, 4.663, 4.663], "birefringence": 0.0, "reflectance_below_the_gap": 0.418, "electronic_polarisability_Å3_per_formula_unit": 50.4, "static_permittivity_tensor": [[27.5, 0, 0], [0, 27.5, 0], [0, 0, 27.5]], "electronic_permittivity_tensor": [[21.7, 0, 0], [0, 21.7, 0], [0, 0, 21.7]], "born_charges_e": [{"site": "La", "mean": 3.36, "tensor": [[4.07, 0, 0], [0, 3.0, -0.07], [0, 0.07, 3.0]]}, {"site": "Cu", "mean": -0.17, "tensor": [[0.32, 0, 0], [0, -0.42, 0.1], [0, -0.1, -0.42]]}, {"site": "Sb", "mean": -2.39, "tensor": [[-2.39, -0.43, 0.2], [0.2, -2.39, -0.43], [-0.43, 0.2, -2.39]]}], "infrared_active_frequencies_cm-1": [81, 97, 103, 107, 133, 148, 154, 167], "permittivity_that_each_adds": [1.18, 0.1, 0.13, 0.07, 3.65, 0.08, 0.06, 0.48], "other_optical_frequencies_cm-1": [73, 78, 88, 93, 97, 100, 104, 121, 131, 136, 141, 148, 148, 157, 167], "highest_polar_longitudinal_frequency_cm-1": 170}, "ground_state": {"method": "r²SCAN", "program": "dft", "energy_above_hull_meV_per_atom": 0, "magnetic_order": "none"}, "notes_on_the_results": {"notes": ["The k-mesh may be coarse for the vibrations. It wasn't refined further, since a small error in their forces would change the static permittivity by under 4%.", "The least direct gap is only 0.43 eV in r²SCAN, whose gaps are usually too narrow, so the electronic permittivity and the figures that follow from it may be too large. In our tests r²SCAN's ε∞ was 7% above measurement in GaAs, but 29% in Cu₂O, whose band edge has d states.", "Of the 5.75 that the ions add to the mean permittivity, 3.65 comes from the vibration at 133 cm⁻¹ (kinetic energy 58% La, 30% Sb and 12% Cu), 1.18 from that at 81 cm⁻¹ (54% La, 31% Cu and 16% Sb) and 0.48 from that at 167 cm⁻¹ (53% Cu, 29% Sb and 18% La). The polar vibrations' mean frequency, weighted by what each adds and taken over inverse squares, is 114 cm⁻¹.", "The lowest optical vibration's kinetic energy is 63% La, 24% Sb and 13% Cu, and the highest one's 53% Cu, 29% Sb and 18% La.", "The remaining notes are on the crystal's structure and ground state.", "The ground state's band edges weren't searched for again with spin–orbit coupling, so its gap with that may be too wide.", "In r²SCAN, a gap as narrow as this crystal's is often half the real one, or less."]}, "run_times": {"this_property": ["r²SCAN DFPT Γ-point phonons, permittivity and Born charges with their ground state (20 atoms, 5×5×5 k-mesh, further k-points of its own for the field's response): 5.7 min on 16 vCPUs (AMD EPYC)."]}}